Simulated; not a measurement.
{"material": "Zr on Cd₂SeTe(001)", "family": "semiconductors under one contact", "design": {"semiconductor": "Cd2SeTe", "face": "(001)", "contact": "Zr"}, "name": "Zr on Cd₂SeTe(001)", "semiconductor": "Cd2SeTe", "semiconductor_face": "(001)", "contact": "Zr", "contact_structure": "hcp", "contact_space_group": "P6_3/mmc", "spin": "none, so any magnetic order is left out", "terminating_element": null, "segregated_element": null, "method": "Periodic cells of alternating semiconductor and contact, each with two interfaces and its own orientation of the contact, which takes the strain. The learned potential PET-MAD chose each cell's endings and arrangement. Our DFT code then relaxed all but the semiconductor's middle in r²SCAN (PAW, 480 eV). A barrier joins r²SCAN's Fermi level to the bulk's HSE06 band edges through the electrostatic potential in that middle, with spin–orbit coupling in the valence edge. It and the interface energy are means of the cell's two interfaces. The interface energy is against the bulk semiconductor and the strained contact, whose strain energy is the learned potential's, at the chemical potentials given, which are in the middle of any range that is left free, and against the pure element for any added atoms. That with no reservoir has each cell at the potentials that favour it least, of those that the two crystals allow with the difference between the two mixed elements held as given. A relaxation has settled once its forces are under 0.12 eV/Å and the next step promises under 0.03 eV, or once they are under 0.35 eV/Å and two steps have gained under 0.03 eV.", "check_against_measurements": {"summary": "The calculated electron barriers were compared with 84 published values, for cleanly laid metals and a few silicides on 16 semiconductors, and their difference between two semiconductors under one contact was 0.42 eV off (root mean square), or 0.38 eV without two partly finished cases. Diamond, SiC, GaN and ZnO were then set aside, as their barriers had been 0.6 to 1.2 eV off in separate checks of changing the contact, and on the other eleven it was 0.30 eV off, against 0.58 eV for predicting none, with barriers that were 0.16 eV too low on average, and nearly 0.4 eV on ZnS, ZnTe and CdTe. The difference between two contacts on one III–V crystal was worse than predicting none, and so was that between two nitrides or other such compounds on Si or Ge. On Ge, counting a later comparison, six of the seven contacts that were calculated under 0.35 eV measure 0.49 to 0.60. The ordered alloys, InAs, GaSb, AlSb, AlP, BP, BAs, BeTe, CdSe, the polar faces of CdS, compound contacts on any of these but Si and Ge, hole barriers, interface energies and the effect of changing the face are unchecked.", "properties": {"electron barrier": {"bar": "missed, with an error in a change of 0.42 eV, against a bar of 0.40 and 1.50 for predicting no change, once two partly finished cases are counted", "least_change_taken_as_resolved": "0.45 eV"}}, "failed": {"a barrier's change between two contacts on one III–V crystal": "an error in a change of 0.22 eV, against a bar of 0.40 and 0.17 for predicting no change", "a barrier's change between two nitrides or other such compounds on Si or Ge": "an error in a change of 0.36 eV, against a bar of 0.40 and 0.26 for predicting no change"}}, "notes": ["every interface is clean and at 0 K; the search lets the outer 3 to 4 Å of each crystal mix, which for a reactive metal can take up most or all of the contact, as that may be only 11 Å thick", "the search is short and can miss the lowest arrangement, and the barriers have no image lowering or band bending", "the k-mesh is shifted to leave out the zone's centre, so states at a band's very edge aren't sampled; a negative barrier means that the Fermi level lies in the band, and its size is rough", "VASP supplied the band edges' small steps from the k-mesh to the true extrema, and the spin–orbit shift", "the two mixed elements' chemical potentials differ as the energies of formation of CdSe and CdTe do, or as nearly as the contact allows", "Cd₂SeTe is an ordered crystal, which stands for the alloy with equal parts", "a parent compound's calculated gap is 0.2 to 0.4 eV too narrow, so this crystal's is probably narrower than the real alloy's"], "caution": "Some of these results are doubtful; see the notes after them.", "electron_barrier_eV": -0.05, "hole_barrier_eV": 1.14, "hse06_band_gap_eV": 1.1, "interface_energy_J_per_m2": -0.85, "interface_energy_with_no_reservoir_J_per_m2": -0.46, "values_are": "means over the cells", "cells_without_a_result": 0, "barrier_standard_error_eV": 0.15, "barrier_standard_error_is": "from these cells' scatter", "chemical_potentials_against_the_elements_eV": {"Cd": -0.55, "Se": -0.95, "Te": -0.55, "Zr": 0.0}, "cells": [{"contact_face": "(10-11)", "contact_strains_percent": [6.0, 0.3], "area_angstrom2": 60.8, "formula": "Cd24Se17Te14Zr35", "electron_barrier_eV": 0.23, "hole_barrier_eV": 0.87, "interface_energy_J_per_m2": -1.04, "k_mesh": [4, 4, 1], "largest_force_eV_per_angstrom": 0.077, "relaxation_settled": true, "thickest_mixed_layer_angstrom": 3.0, "contact_atoms": 35, "contact_atoms_over_3.6_angstrom_from_the_semiconductors": 15, "structure_from_the_learned_potential": {"lattice_angstrom": [[4.5, 4.501, 0.0], [-9.0, 4.501, 0.0], [-0.831, 2.973, 40.919]], "species": ["Zr", "Zr", "Zr", "Zr", "Zr", "Zr", "Se", "Se", "Cd", "Zr", "Zr", "Zr", "Se", "Zr", "Zr", "Te", "Cd", "Se", "Cd", "Te", "Te", "Te", "Cd", "Cd", "Cd", "Se", "Se", "Se", "Cd", "Cd", "Cd", "Te", "Te", "Te", "Cd", "Cd", "Cd", "Se", "Se", "Se", "Cd", "Cd", "Cd", "Te", "Te", "Te", "Cd", "Cd", "Cd", "Se", "Se", "Se", "Cd", "Cd", "Cd", "Te", "Te", "Te", "Cd", "Cd", "Cd", "Se", "Te", "Se", "Se", "Se", "Zr", "Zr", "Zr", "Zr", "Zr", "Zr", "Zr", "Zr", "Zr", "Zr", "Zr", "Zr", "Zr", "Zr", "Zr", "Zr", "Zr", "Zr", "Zr", "Zr", "Zr", "Zr", "Zr", "Zr"], "cartesian_positions_angstrom": [[-0.244, 5.217, -18.713], [2.606, 3.878, -18.228], [-3.287, 6.658, -17.964], [0.956, 0.739, -17.816], [-1.57, 2.495, -17.818], [-4.801, 3.574, -17.187], [-5.742, 6.153, -16.802], [1.029, 5.617, -16.387], [-2.758, 7.741, -15.352], [-1.663, 4.876, -15.633], [1.126, 3.009, -15.483], [-0.946, 0.699, -15.341], [-4.072, 4.148, -14.533], [-5.173, 6.608, -13.904], [0.659, 6.108, -13.754], [-7.685, 5.267, -13.421], [-0.941, 3.212, -13.252], [2.27, 4.142, -13.171], [-2.182, 6.176, -12.785], [-4.419, 6.605, -11.086], [0.008, 6.685, -11.005], [-0.764, 2.333, -10.636], [-4.401, 8.982, -9.451], [0.126, 4.477, -9.182], [-4.446, 4.443, -9.254], [-6.738, 4.49, -7.866], [2.366, 4.471, -7.796], [-2.243, 4.531, -7.765], [-2.25, 6.751, -6.324], [-6.75, 6.751, -6.324], [-2.25, 2.25, -6.324], [0.0, 6.751, -4.631], [-4.5, 6.751, -4.631], [0.0, 2.25, -4.631], [-4.5, 4.501, -2.94], [0.0, 0.0, -2.94], [0.0, 4.501, -2.94], [-6.75, 4.501, -1.47], [2.25, 4.501, -1.47], [-2.25, 4.501, -1.47], [-2.25, 6.751, 0.0], [-6.75, 6.751, 0.0], [-2.25, 2.25, 0.0], [0.0, 6.751, 1.693], [-4.5, 6.751, 1.693], [0.0, 2.25, 1.693], [-4.5, 4.501, 3.384], [0.0, 0.0, 3.384], [0.0, 4.501, 3.384], [-6.75, 4.501, 4.854], [2.25, 4.501, 4.854], [-2.25, 4.501, 4.854], [-2.25, 6.751, 6.324], [-6.75, 6.751, 6.324], [-2.25, 2.25, 6.324], [0.006, 6.546, 7.978], [-4.506, 6.847, 8.146], [-0.005, 2.336, 7.996], [0.933, 4.425, 9.747], [-4.534, 4.402, 9.438], [3.644, 4.689, 9.653], [-6.122, 3.225, 11.289], [-2.575, 3.597, 11.545], [0.71, 1.48, 11.567], [-5.42, 7.521, 12.717], [0.398, 4.76, 12.75], [-1.593, 1.128, 12.86], [-7.549, 3.986, 13.272], [-4.643, 2.701, 13.436], [1.264, 2.552, 13.958], [-1.772, 4.19, 14.273], [-4.601, 5.543, 14.271], [-5.231, 8.165, 15.597], [0.967, 5.152, 15.595], [-2.292, 6.765, 15.868], [-0.798, 2.086, 16.105], [-6.819, 5.162, 16.256], [-3.883, 3.551, 16.568], [-1.193, 4.68, 17.8], [-4.521, 6.167, 18.106], [1.567, 3.125, 18.036], [-2.727, 1.587, 18.508], [-6.081, 3.173, 18.84], [0.091, 0.125, 18.593], [-3.292, 4.248, 20.145], [-6.678, 5.769, 20.554], [-0.53, 2.559, 20.367], [-0.333, 5.625, 20.684], [-3.808, 7.19, 21.071], [2.497, 4.171, 21.1]]}, "structure_relaxed_in_r2scan": {"lattice_angstrom": [[4.5, 4.501, 0.0], [-9.0, 4.501, 0.0], [-0.875, 3.081, 40.946]], "species": ["Zr", "Zr", "Zr", "Zr", "Zr", "Zr", "Se", "Se", "Cd", "Zr", "Zr", "Zr", "Se", "Zr", "Zr", "Te", "Cd", "Se", "Cd", "Te", "Te", "Te", "Cd", "Cd", "Cd", "Se", "Se", "Se", "Cd", "Cd", "Cd", "Te", "Te", "Te", "Cd", "Cd", "Cd", "Se", "Se", "Se", "Cd", "Cd", "Cd", "Te", "Te", "Te", "Cd", "Cd", "Cd", "Se", "Se", "Se", "Cd", "Cd", "Cd", "Te", "Te", "Te", "Cd", "Cd", "Cd", "Se", "Te", "Se", "Se", "Se", "Zr", "Zr", "Zr", "Zr", "Zr", "Zr", "Zr", "Zr", "Zr", "Zr", "Zr", "Zr", "Zr", "Zr", "Zr", "Zr", "Zr", "Zr", "Zr", "Zr", "Zr", "Zr", "Zr", "Zr"], "cartesian_positions_angstrom": [[-0.253, 5.224, -18.751], [2.613, 3.908, -18.19], [-3.236, 6.662, -17.958], [0.967, 0.732, -17.736], [-1.554, 2.504, -17.796], [-4.814, 3.598, -17.236], [-5.731, 6.191, -16.804], [0.96, 5.658, -16.419], [-2.622, 7.664, -15.284], [-1.702, 4.82, -15.644], [1.077, 3.045, -15.493], [-1.025, 0.848, -15.289], [-4.15, 4.19, -14.527], [-5.201, 6.723, -14.015], [0.566, 6.162, -13.762], [-7.702, 5.284, -13.491], [-1.028, 3.273, -13.196], [2.192, 4.157, -13.183], [-2.227, 6.116, -12.708], [-4.509, 6.6, -11.124], [0.078, 6.707, -11.002], [-0.626, 2.303, -10.611], [-4.387, 8.921, -9.414], [0.154, 4.487, -9.163], [-4.451, 4.469, -9.236], [-6.723, 4.484, -7.836], [2.385, 4.472, -7.766], [-2.236, 4.536, -7.768], [-2.25, 6.751, -6.324], [-6.75, 6.751, -6.324], [-2.25, 2.25, -6.324], [0.0, 6.751, -4.631], [-4.5, 6.751, -4.631], [0.0, 2.25, -4.631], [-4.5, 4.501, -2.94], [0.0, 0.0, -2.94], [0.0, 4.501, -2.94], [-6.75, 4.501, -1.47], [2.25, 4.501, -1.47], [-2.25, 4.501, -1.47], [-2.25, 6.751, 0.0], [-6.75, 6.751, 0.0], [-2.25, 2.25, 0.0], [0.0, 6.751, 1.693], [-4.5, 6.751, 1.693], [0.0, 2.25, 1.693], [-4.5, 4.501, 3.384], [0.0, 0.0, 3.384], [0.0, 4.501, 3.384], [-6.75, 4.501, 4.854], [2.25, 4.501, 4.854], [-2.25, 4.501, 4.854], [-2.25, 6.751, 6.324], [-6.75, 6.751, 6.324], [-2.25, 2.25, 6.324], [0.007, 6.542, 7.973], [-4.5, 6.835, 8.138], [-0.003, 2.346, 7.99], [0.981, 4.428, 9.771], [-4.61, 4.401, 9.453], [3.696, 4.681, 9.675], [-6.137, 3.126, 11.286], [-2.573, 3.57, 11.541], [0.767, 1.443, 11.574], [-5.386, 7.495, 12.737], [0.415, 4.741, 12.818], [-1.568, 1.11, 12.858], [-7.508, 3.964, 13.28], [-4.63, 2.691, 13.452], [1.301, 2.526, 13.967], [-1.763, 4.158, 14.271], [-4.537, 5.562, 14.346], [-5.249, 8.127, 15.636], [0.973, 5.132, 15.652], [-2.194, 6.692, 15.898], [-0.717, 2.083, 16.103], [-6.866, 5.111, 16.268], [-3.86, 3.589, 16.589], [-1.103, 4.619, 17.937], [-4.584, 6.232, 18.105], [1.636, 3.139, 18.074], [-2.734, 1.655, 18.579], [-6.182, 3.129, 18.867], [-0.029, 0.221, 18.619], [-3.309, 4.385, 20.116], [-6.75, 5.824, 20.556], [-0.526, 2.685, 20.448], [-0.291, 5.75, 20.798], [-3.892, 7.314, 21.105], [2.456, 4.256, 21.137]]}}, {"contact_face": "(10-10)", "contact_strains_percent": [2.9, -1.9], "area_angstrom2": 101.3, "formula": "Cd40Se28Te20Zr52", "electron_barrier_eV": -0.3, "hole_barrier_eV": 1.39, "interface_energy_J_per_m2": -0.8, "rough_electron_barriers_at_the_semiconductors_upper_and_lower_faces_from_the_field_in_its_middle_eV": [-0.15, -0.44], "depth_of_the_deepest_atom_whose_bonding_differs_from_the_bulks_angstrom": 4.6, "k_mesh": [4, 2, 1], "largest_force_eV_per_angstrom": 0.068, "relaxation_settled": true, "thickest_mixed_layer_angstrom": 2.6, "contact_atoms": 52, "contact_atoms_over_3.6_angstrom_from_the_semiconductors": 19, "structure_from_the_learned_potential": {"lattice_angstrom": [[4.5, 4.501, 0.0], [-13.501, 9.002, 0.0], [-4.597, 3.054, 38.249]], "species": ["Zr", "Zr", "Zr", "Zr", "Zr", "Zr", "Zr", "Zr", "Zr", "Se", "Zr", "Zr", "Se", "Zr", "Se", "Cd", "Zr", "Zr", "Se", "Zr", "Se", "Se", "Zr", "Cd", "Cd", "Cd", "Cd", "Te", "Te", "Te", "Te", "Te", "Cd", "Cd", "Cd", "Cd", "Cd", "Se", "Se", "Se", "Se", "Se", "Cd", "Cd", "Cd", "Cd", "Cd", "Te", "Te", "Te", "Te", "Te", "Cd", "Cd", "Cd", "Cd", "Cd", "Se", "Se", "Se", "Se", "Se", "Cd", "Cd", "Cd", "Cd", "Cd", "Te", "Te", "Te", "Te", "Te", "Cd", "Cd", "Cd", "Cd", "Cd", "Se", "Se", "Se", "Se", "Se", "Cd", "Cd", "Cd", "Cd", "Cd", "Te", "Te", "Te", "Te", "Te", "Cd", "Cd", "Cd", "Cd", "Cd", "Se", "Zr", "Zr", "Zr", "Se", "Se", "Se", "Se", "Se", "Zr", "Zr", "Zr", "Se", "Zr", "Zr", "Zr", "Zr", "Zr", "Zr", "Zr", "Zr", "Zr", "Zr", "Zr", "Zr", "Zr", "Zr", "Zr", "Zr", "Zr", "Zr", "Zr", "Zr", "Zr", "Zr", "Zr", "Zr", "Zr", "Zr", "Zr", "Zr", "Zr", "Zr"], "cartesian_positions_angstrom": [[-3.41, 2.49, -17.165], [-8.441, 12.284, -17.507], [-4.601, 8.743, -17.557], [-10.6, 10.064, -17.686], [-1.045, 4.987, -17.455], [-6.804, 6.393, -17.384], [-6.51, 10.486, -15.867], [-8.668, 8.25, -15.814], [3.408, 4.919, -15.569], [-4.665, 6.822, -15.59], [1.322, 2.673, -15.558], [-1.969, 7.616, -15.88], [-1.278, 3.135, -15.521], [-3.459, 4.581, -14.964], [-8.334, 5.531, -15.187], [-11.353, 8.848, -15.083], [-0.186, 5.502, -14.389], [-9.056, 11.324, -14.065], [-7.366, 9.142, -13.641], [-6.547, 6.582, -13.606], [1.919, 4.159, -13.359], [0.457, 0.838, -13.335], [-1.936, 2.272, -13.046], [-5.738, 3.751, -13.086], [-10.457, 7.182, -13.017], [-2.319, 5.385, -12.313], [2.015, 2.227, -11.318], [0.209, 6.677, -11.114], [-8.535, 6.585, -11.169], [-4.563, 6.761, -11.271], [-8.775, 11.224, -10.997], [-0.534, 2.39, -10.417], [-4.614, 4.59, -9.426], [-8.851, 8.811, -9.398], [-4.476, 8.899, -9.368], [-8.96, 13.41, -9.162], [-0.09, 4.769, -8.991], [-11.126, 8.981, -7.885], [-6.76, 4.478, -7.862], [-6.682, 8.991, -7.853], [2.242, 4.484, -7.76], [-2.436, 4.555, -7.793], [-6.75, 11.252, -6.324], [-2.25, 6.751, -6.324], [-6.75, 6.751, -6.324], [-11.251, 11.252, -6.324], [-2.25, 2.25, -6.324], [-9.0, 6.751, -4.631], [0.0, 6.751, -4.631], [-4.5, 6.751, -4.631], [-9.0, 11.252, -4.631], [0.0, 2.25, -4.631], [-9.0, 9.002, -2.94], [-4.5, 4.501, -2.94], [-4.5, 9.002, -2.94], [0.0, 0.0, -2.94], [0.0, 4.501, -2.94], [-11.251, 9.002, -1.47], [-6.75, 4.501, -1.47], [-6.75, 9.002, -1.47], [2.25, 4.501, -1.47], [-2.25, 4.501, -1.47], [-6.75, 11.252, 0.0], [-2.25, 6.751, 0.0], [-6.75, 6.751, 0.0], [-11.251, 11.252, 0.0], [-2.25, 2.25, 0.0], [-9.0, 6.751, 1.693], [0.0, 6.751, 1.693], [-4.5, 6.751, 1.693], [-9.0, 11.252, 1.693], [0.0, 2.25, 1.693], [-9.0, 9.002, 3.384], [-4.5, 4.501, 3.384], [-4.5, 9.002, 3.384], [0.0, 0.0, 3.384], [0.0, 4.501, 3.384], [-11.251, 9.002, 4.854], [-6.75, 4.501, 4.854], [-6.75, 9.002, 4.854], [2.25, 4.501, 4.854], [-2.25, 4.501, 4.854], [-6.75, 11.252, 6.324], [-2.25, 6.751, 6.324], [-6.75, 6.751, 6.324], [-11.251, 11.252, 6.324], [-2.25, 2.25, 6.324], [-9.025, 6.928, 8.024], [-0.015, 6.62, 8.082], [-4.476, 6.51, 8.172], [-8.973, 11.448, 8.024], [0.003, 2.233, 7.998], [-4.718, 9.065, 9.402], [-9.82, 9.297, 9.611], [-3.433, 4.11, 9.689], [-12.675, 9.126, 9.757], [-0.568, 4.359, 9.776], [-7.149, 8.746, 10.795], [-4.174, 6.418, 11.348], [-0.705, 6.965, 11.583], [-7.916, 11.053, 11.727], [-2.637, 8.64, 11.65], [0.136, 2.262, 11.719], [-9.881, 7.292, 11.999], [3.395, 3.252, 12.286], [1.443, 5.787, 12.299], [-11.078, 9.722, 12.42], [-2.193, 3.918, 12.455], [-5.06, 9.16, 12.526], [-6.168, 6.768, 13.188], [-8.189, 8.616, 13.729], [-2.607, 7.036, 14.056], [-0.887, 1.075, 13.922], [1.189, 3.41, 13.906], [-4.729, 4.725, 14.16], [-6.267, 11.098, 14.494], [-9.234, 11.477, 14.815], [0.425, 6.377, 14.774], [-7.665, 5.712, 15.296], [-1.799, 4.103, 15.322], [-11.49, 9.558, 15.328], [-5.412, 8.019, 15.474], [-1.428, 8.226, 16.893], [-9.478, 7.62, 16.962], [0.08, 2.318, 16.875], [-3.695, 6.025, 17.089], [-7.439, 9.783, 17.06], [2.367, 4.507, 16.623], [-3.002, 3.016, 17.886], [-6.669, 6.777, 18.181], [-10.333, 10.5, 18.054], [-0.62, 5.288, 17.888], [-4.336, 9.096, 18.09], [-8.165, 12.836, 17.768], [-4.817, 4.861, 19.927], [-8.494, 8.649, 20.129], [1.322, 3.41, 19.652], [-2.522, 7.143, 19.85], [-6.308, 11.067, 19.56], [-1.042, 1.181, 19.562]]}, "structure_relaxed_in_r2scan": {"lattice_angstrom": [[4.5, 4.501, 0.0], [-13.501, 9.002, 0.0], [-4.605, 3.171, 38.258]], "species": ["Zr", "Zr", "Zr", "Zr", "Zr", "Zr", "Zr", "Zr", "Zr", "Se", "Zr", "Zr", "Se", "Zr", "Se", "Cd", "Zr", "Zr", "Se", "Zr", "Se", "Se", "Zr", "Cd", "Cd", "Cd", "Cd", "Te", "Te", "Te", "Te", "Te", "Cd", "Cd", "Cd", "Cd", "Cd", "Se", "Se", "Se", "Se", "Se", "Cd", "Cd", "Cd", "Cd", "Cd", "Te", "Te", "Te", "Te", "Te", "Cd", "Cd", "Cd", "Cd", "Cd", "Se", "Se", "Se", "Se", "Se", "Cd", "Cd", "Cd", "Cd", "Cd", "Te", "Te", "Te", "Te", "Te", "Cd", "Cd", "Cd", "Cd", "Cd", "Se", "Se", "Se", "Se", "Se", "Cd", "Cd", "Cd", "Cd", "Cd", "Te", "Te", "Te", "Te", "Te", "Cd", "Cd", "Cd", "Cd", "Cd", "Se", "Zr", "Zr", "Zr", "Se", "Se", "Se", "Se", "Se", "Zr", "Zr", "Zr", "Se", "Zr", "Zr", "Zr", "Zr", "Zr", "Zr", "Zr", "Zr", "Zr", "Zr", "Zr", "Zr", "Zr", "Zr", "Zr", "Zr", "Zr", "Zr", "Zr", "Zr", "Zr", "Zr", "Zr", "Zr", "Zr", "Zr", "Zr", "Zr", "Zr", "Zr"], "cartesian_positions_angstrom": [[-3.361, 2.346, -17.146], [-8.522, 12.118, -17.466], [-4.6, 8.544, -17.538], [-10.641, 9.898, -17.771], [-1.022, 4.817, -17.438], [-6.879, 6.258, -17.445], [-6.344, 10.571, -15.897], [-8.553, 8.343, -15.821], [3.446, 4.963, -15.618], [-4.692, 6.699, -15.537], [1.391, 2.751, -15.71], [-1.967, 7.383, -15.864], [-1.219, 3.174, -15.337], [-3.512, 4.422, -14.939], [-8.26, 5.472, -15.219], [-11.316, 8.912, -15.117], [-0.199, 5.609, -14.28], [-9.062, 11.426, -14.132], [-7.245, 9.292, -13.637], [-6.63, 6.674, -13.602], [1.905, 4.145, -13.412], [0.464, 0.737, -13.307], [-1.868, 2.206, -12.958], [-5.912, 3.791, -13.04], [-10.245, 7.274, -13.128], [-2.401, 5.34, -12.318], [2.012, 2.221, -11.384], [0.202, 6.712, -11.11], [-8.511, 6.637, -11.091], [-4.59, 6.815, -11.247], [-8.784, 11.231, -10.993], [-0.5, 2.398, -10.353], [-4.633, 4.618, -9.451], [-8.856, 8.865, -9.372], [-4.485, 8.915, -9.358], [-8.972, 13.391, -9.149], [-0.097, 4.827, -8.994], [-11.133, 8.98, -7.844], [-6.761, 4.488, -7.832], [-6.685, 9.002, -7.811], [2.234, 4.486, -7.729], [-2.451, 4.558, -7.772], [-6.75, 11.252, -6.324], [-2.25, 6.751, -6.324], [-6.75, 6.751, -6.324], [-11.251, 11.252, -6.324], [-2.25, 2.25, -6.324], [-9.0, 6.751, -4.631], [0.0, 6.751, -4.631], [-4.5, 6.751, -4.631], [-9.0, 11.252, -4.631], [0.0, 2.25, -4.631], [-9.0, 9.002, -2.94], [-4.5, 4.501, -2.94], [-4.5, 9.002, -2.94], [0.0, 0.0, -2.94], [0.0, 4.501, -2.94], [-11.251, 9.002, -1.47], [-6.75, 4.501, -1.47], [-6.75, 9.002, -1.47], [2.25, 4.501, -1.47], [-2.25, 4.501, -1.47], [-6.75, 11.252, 0.0], [-2.25, 6.751, 0.0], [-6.75, 6.751, 0.0], [-11.251, 11.252, 0.0], [-2.25, 2.25, 0.0], [-9.0, 6.751, 1.693], [0.0, 6.751, 1.693], [-4.5, 6.751, 1.693], [-9.0, 11.252, 1.693], [0.0, 2.25, 1.693], [-9.0, 9.002, 3.384], [-4.5, 4.501, 3.384], [-4.5, 9.002, 3.384], [0.0, 0.0, 3.384], [0.0, 4.501, 3.384], [-11.251, 9.002, 4.854], [-6.75, 4.501, 4.854], [-6.75, 9.002, 4.854], [2.25, 4.501, 4.854], [-2.25, 4.501, 4.854], [-6.75, 11.252, 6.324], [-2.25, 6.751, 6.324], [-6.75, 6.751, 6.324], [-11.251, 11.252, 6.324], [-2.25, 2.25, 6.324], [-8.998, 7.084, 7.949], [-0.003, 6.687, 8.075], [-4.492, 6.526, 8.072], [-8.98, 11.398, 7.974], [0.009, 2.176, 8.03], [-4.663, 9.138, 9.077], [-9.72, 9.309, 9.8], [-3.392, 4.218, 9.726], [-12.652, 8.968, 9.862], [-0.494, 4.341, 9.831], [-6.766, 8.62, 10.567], [-4.654, 6.387, 11.264], [-0.745, 6.948, 11.521], [-7.868, 10.84, 11.825], [-2.843, 8.489, 11.384], [0.176, 2.231, 11.788], [-9.807, 7.198, 12.152], [3.45, 3.204, 12.288], [1.449, 5.806, 12.281], [-11.066, 9.627, 12.498], [-2.242, 3.979, 12.458], [-5.116, 9.009, 12.722], [-6.514, 6.692, 13.302], [-8.337, 8.637, 14.061], [-2.635, 7.065, 14.043], [-0.918, 1.147, 13.999], [1.214, 3.399, 13.969], [-4.72, 4.836, 14.156], [-6.307, 10.989, 14.614], [-9.266, 11.508, 14.83], [0.402, 6.452, 14.732], [-7.798, 5.61, 15.466], [-1.874, 4.224, 15.298], [-11.587, 9.558, 15.392], [-5.488, 7.933, 15.555], [-1.399, 8.242, 16.922], [-9.565, 7.621, 17.138], [0.09, 2.36, 16.951], [-3.696, 6.065, 17.12], [-7.489, 9.797, 17.134], [2.394, 4.53, 16.648], [-2.983, 2.995, 17.846], [-6.691, 6.748, 18.232], [-10.378, 10.57, 18.039], [-0.632, 5.315, 17.862], [-4.379, 9.078, 18.132], [-8.204, 12.835, 17.812], [-4.755, 4.835, 19.802], [-8.507, 8.573, 20.195], [1.306, 3.44, 19.641], [-2.5, 7.152, 19.79], [-6.38, 11.012, 19.635], [-1.069, 1.163, 19.55]]}}, {"contact_face": "(10-10)", "contact_strains_percent": [3.4, -2.4], "area_angstrom2": 101.3, "formula": "Cd40Se26Te21Zr61", "electron_barrier_eV": -0.07, "hole_barrier_eV": 1.17, "interface_energy_J_per_m2": -0.7, "depth_of_the_deepest_atom_whose_bonding_differs_from_the_bulks_angstrom": 4.5, "k_mesh": [4, 4, 1], "largest_force_eV_per_angstrom": 0.061, "relaxation_settled": true, "thickest_mixed_layer_angstrom": 2.3, "contact_atoms": 61, "contact_atoms_over_3.6_angstrom_from_the_semiconductors": 29, "structure_from_the_learned_potential": {"lattice_angstrom": [[-9.0, 4.501, 0.0], [-4.5, -9.002, 0.0], [1.16, 3.175, 40.832]], "species": ["Zr", "Zr", "Zr", "Zr", "Zr", "Zr", "Zr", "Zr", "Zr", "Zr", "Zr", "Zr", "Se", "Se", "Cd", "Zr", "Zr", "Zr", "Zr", "Zr", "Se", "Se", "Se", "Se", "Zr", "Zr", "Te", "Cd", "Cd", "Cd", "Cd", "Te", "Te", "Te", "Te", "Cd", "Cd", "Cd", "Cd", "Cd", "Se", "Se", "Se", "Se", "Se", "Cd", "Cd", "Cd", "Cd", "Cd", "Te", "Te", "Te", "Te", "Te", "Cd", "Cd", "Cd", "Cd", "Cd", "Se", "Se", "Se", "Se", "Se", "Cd", "Cd", "Cd", "Cd", "Cd", "Te", "Te", "Te", "Te", "Te", "Cd", "Cd", "Cd", "Cd", "Cd", "Se", "Se", "Se", "Se", "Se", "Cd", "Cd", "Cd", "Cd", "Cd", "Te", "Te", "Te", "Te", "Te", "Cd", "Cd", "Cd", "Cd", "Cd", "Zr", "Te", "Se", "Zr", "Se", "Zr", "Zr", "Zr", "Zr", "Se", "Se", "Se", "Zr", "Zr", "Zr", "Zr", "Zr", "Zr", "Zr", "Zr", "Zr", "Zr", "Zr", "Zr", "Zr", "Zr", "Zr", "Zr", "Zr", "Zr", "Zr", "Zr", "Zr", "Zr", "Zr", "Zr", "Zr", "Zr", "Zr", "Zr", "Zr", "Zr", "Zr", "Zr", "Zr", "Zr", "Zr", "Zr"], "cartesian_positions_angstrom": [[-2.684, -2.808, -18.359], [-10.904, -4.423, -18.34], [-5.696, -1.403, -18.244], [-5.254, -7.38, -18.145], [-8.051, -5.949, -18.055], [-8.996, -0.072, -18.073], [-9.076, 3.066, -17.568], [-5.072, -4.387, -17.562], [-6.24, 1.482, -17.404], [-8.031, -3.045, -17.232], [-3.076, -0.035, -16.783], [-11.354, -1.709, -16.796], [-8.315, 1.344, -15.7], [-4.476, 2.089, -15.524], [-4.33, -8.195, -15.481], [-1.949, -3.363, -15.528], [-6.48, -5.873, -15.381], [-10.033, -4.389, -15.374], [-5.303, -2.231, -15.16], [-8.791, -1.219, -14.901], [-4.113, -4.706, -14.82], [-7.61, -3.615, -14.418], [-2.818, -1.224, -14.302], [-6.546, -0.378, -13.525], [-4.166, 0.719, -13.361], [-11.581, -1.938, -13.367], [-11.939, -4.815, -13.273], [-6.054, -7.123, -12.665], [-9.916, 0.657, -12.487], [-6.697, -2.3, -11.564], [-7.876, 2.316, -11.032], [-9.384, -2.265, -11.042], [-4.055, -2.302, -10.929], [-4.936, 2.155, -10.924], [-4.095, -6.685, -10.771], [-9.085, 0.23, -9.447], [-9.01, 4.305, -9.332], [-9.067, -4.515, -9.28], [-4.523, -0.097, -9.189], [-4.481, -4.424, -9.125], [-11.266, -4.516, -7.78], [-11.174, 0.023, -7.782], [-6.808, -4.493, -7.852], [-6.848, -0.024, -7.861], [-2.222, 0.005, -7.83], [-6.75, 2.25, -6.324], [-11.251, -2.25, -6.324], [-6.75, -6.751, -6.324], [-6.75, -2.25, -6.324], [-2.25, -2.25, -6.324], [-4.5, 2.25, -4.631], [-9.0, -2.25, -4.631], [-4.5, -6.751, -4.631], [-4.5, -2.25, -4.631], [-9.0, 2.25, -4.631], [-9.0, -4.501, -2.94], [-9.0, 0.0, -2.94], [-4.5, -4.501, -2.94], [-4.5, 0.0, -2.94], [0.0, 0.0, -2.94], [-11.251, -4.501, -1.47], [-11.251, 0.0, -1.47], [-6.75, -4.501, -1.47], [-6.75, 0.0, -1.47], [-2.25, 0.0, -1.47], [-6.75, 2.25, 0.0], [-11.251, -2.25, 0.0], [-6.75, -6.751, 0.0], [-6.75, -2.25, 0.0], [-2.25, -2.25, 0.0], [-4.5, 2.25, 1.693], [-9.0, -2.25, 1.693], [-4.5, -6.751, 1.693], [-4.5, -2.25, 1.693], [-9.0, 2.25, 1.693], [-9.0, -4.501, 3.384], [-9.0, 0.0, 3.384], [-4.5, -4.501, 3.384], [-4.5, 0.0, 3.384], [0.0, 0.0, 3.384], [-11.251, -4.501, 4.854], [-11.251, 0.0, 4.854], [-6.75, -4.501, 4.854], [-6.75, 0.0, 4.854], [-2.25, 0.0, 4.854], [-6.75, 2.25, 6.324], [-11.251, -2.25, 6.324], [-6.75, -6.751, 6.324], [-6.75, -2.25, 6.324], [-2.25, -2.25, 6.324], [-4.497, 2.382, 8.168], [-9.002, -2.342, 8.02], [-4.536, -6.538, 8.023], [-4.509, -2.273, 8.078], [-8.976, 2.141, 8.111], [-12.711, -4.407, 9.311], [-6.666, -4.989, 9.485], [-8.039, -0.184, 9.579], [-5.124, 0.15, 9.747], [-10.001, -4.404, 9.894], [-5.044, -2.748, 10.863], [-1.028, 0.331, 11.579], [-3.335, -4.702, 11.639], [-7.864, -3.63, 12.009], [-9.341, -1.336, 12.26], [-11.549, -3.0, 12.193], [-6.708, -0.484, 12.36], [-5.627, -5.91, 12.433], [-1.817, -2.492, 12.364], [-8.37, -6.259, 12.441], [-8.038, 1.986, 12.405], [-4.159, -1.265, 12.967], [-5.379, -3.411, 14.08], [-5.99, 2.523, 14.131], [-2.863, 0.845, 14.098], [-11.397, -0.64, 14.222], [-8.901, 4.056, 14.209], [-8.294, -2.116, 14.671], [-7.706, -5.114, 14.988], [-8.739, 0.912, 14.884], [-5.613, -0.436, 15.228], [-2.57, -2.129, 15.227], [-10.862, -3.652, 15.245], [-4.931, -6.488, 15.3], [-1.467, 0.217, 17.008], [-3.794, -4.327, 17.139], [-7.509, 3.038, 16.967], [-9.866, -1.198, 17.094], [-4.441, 1.752, 16.961], [-6.598, -2.895, 17.067], [-10.16, 1.707, 18.003], [-12.323, -2.875, 17.926], [-7.107, 0.117, 17.884], [-9.326, -4.291, 17.834], [-4.059, -1.279, 17.918], [-6.412, -5.803, 18.071], [-8.981, 3.977, 19.818], [-11.313, -0.612, 19.935], [-5.945, 2.438, 19.794], [-8.272, -2.127, 19.819], [-3.039, 0.819, 19.856], [-5.148, -3.426, 19.885], [-8.529, 0.9, 20.62], [-10.858, -3.664, 20.719], [-5.687, -0.557, 20.714], [-7.746, -5.082, 20.846], [-2.3, -2.21, 20.914], [-4.97, -6.466, 20.688]]}, "structure_relaxed_in_r2scan": {"lattice_angstrom": [[-9.0, 4.501, 0.0], [-4.5, -9.002, 0.0], [1.167, 3.15, 40.855]], "species": ["Zr", "Zr", "Zr", "Zr", "Zr", "Zr", "Zr", "Zr", "Zr", "Zr", "Zr", "Zr", "Se", "Se", "Cd", "Zr", "Zr", "Zr", "Zr", "Zr", "Se", "Se", "Se", "Se", "Zr", "Zr", "Te", "Cd", "Cd", "Cd", "Cd", "Te", "Te", "Te", "Te", "Cd", "Cd", "Cd", "Cd", "Cd", "Se", "Se", "Se", "Se", "Se", "Cd", "Cd", "Cd", "Cd", "Cd", "Te", "Te", "Te", "Te", "Te", "Cd", "Cd", "Cd", "Cd", "Cd", "Se", "Se", "Se", "Se", "Se", "Cd", "Cd", "Cd", "Cd", "Cd", "Te", "Te", "Te", "Te", "Te", "Cd", "Cd", "Cd", "Cd", "Cd", "Se", "Se", "Se", "Se", "Se", "Cd", "Cd", "Cd", "Cd", "Cd", "Te", "Te", "Te", "Te", "Te", "Cd", "Cd", "Cd", "Cd", "Cd", "Zr", "Te", "Se", "Zr", "Se", "Zr", "Zr", "Zr", "Zr", "Se", "Se", "Se", "Zr", "Zr", "Zr", "Zr", "Zr", "Zr", "Zr", "Zr", "Zr", "Zr", "Zr", "Zr", "Zr", "Zr", "Zr", "Zr", "Zr", "Zr", "Zr", "Zr", "Zr", "Zr", "Zr", "Zr", "Zr", "Zr", "Zr", "Zr", "Zr", "Zr", "Zr", "Zr", "Zr", "Zr", "Zr", "Zr"], "cartesian_positions_angstrom": [[-2.631, -2.867, -18.379], [-10.88, -4.391, -18.357], [-5.64, -1.394, -18.324], [-5.27, -7.307, -18.139], [-8.069, -5.969, -18.112], [-9.018, -0.104, -17.967], [-9.055, 3.067, -17.592], [-5.083, -4.346, -17.571], [-6.25, 1.441, -17.417], [-8.034, -3.046, -17.282], [-3.023, -0.046, -16.794], [-11.37, -1.705, -16.698], [-8.316, 1.334, -15.679], [-4.439, 2.087, -15.601], [-4.405, -8.217, -15.461], [-1.95, -3.326, -15.508], [-6.478, -5.867, -15.436], [-10.115, -4.432, -15.426], [-5.357, -2.152, -15.236], [-8.87, -1.223, -14.812], [-4.164, -4.631, -14.812], [-7.69, -3.618, -14.471], [-2.893, -1.187, -14.285], [-6.572, -0.387, -13.512], [-4.224, 0.787, -13.413], [-11.701, -1.96, -13.46], [-11.936, -4.843, -13.242], [-6.054, -7.111, -12.698], [-9.958, 0.639, -12.413], [-6.662, -2.263, -11.542], [-7.955, 2.357, -10.936], [-9.355, -2.374, -11.086], [-4.033, -2.328, -10.862], [-4.957, 2.101, -10.904], [-4.091, -6.615, -10.796], [-9.072, 0.132, -9.518], [-8.976, 4.418, -9.326], [-9.062, -4.571, -9.276], [-4.514, -0.094, -9.153], [-4.466, -4.423, -9.054], [-11.233, -4.509, -7.739], [-11.132, 0.011, -7.758], [-6.806, -4.502, -7.815], [-6.853, -0.03, -7.836], [-2.21, 0.012, -7.799], [-6.75, 2.25, -6.324], [-11.251, -2.25, -6.324], [-6.75, -6.751, -6.324], [-6.75, -2.25, -6.324], [-2.25, -2.25, -6.324], [-4.5, 2.25, -4.631], [-9.0, -2.25, -4.631], [-4.5, -6.751, -4.631], [-4.5, -2.25, -4.631], [-9.0, 2.25, -4.631], [-9.0, -4.501, -2.94], [-9.0, 0.0, -2.94], [-4.5, -4.501, -2.94], [-4.5, 0.0, -2.94], [0.0, 0.0, -2.94], [-11.251, -4.501, -1.47], [-11.251, 0.0, -1.47], [-6.75, -4.501, -1.47], [-6.75, 0.0, -1.47], [-2.25, 0.0, -1.47], [-6.75, 2.25, 0.0], [-11.251, -2.25, 0.0], [-6.75, -6.751, 0.0], [-6.75, -2.25, 0.0], [-2.25, -2.25, 0.0], [-4.5, 2.25, 1.693], [-9.0, -2.25, 1.693], [-4.5, -6.751, 1.693], [-4.5, -2.25, 1.693], [-9.0, 2.25, 1.693], [-9.0, -4.501, 3.384], [-9.0, 0.0, 3.384], [-4.5, -4.501, 3.384], [-4.5, 0.0, 3.384], [0.0, 0.0, 3.384], [-11.251, -4.501, 4.854], [-11.251, 0.0, 4.854], [-6.75, -4.501, 4.854], [-6.75, 0.0, 4.854], [-2.25, 0.0, 4.854], [-6.75, 2.25, 6.324], [-11.251, -2.25, 6.324], [-6.75, -6.751, 6.324], [-6.75, -2.25, 6.324], [-2.25, -2.25, 6.324], [-4.507, 2.345, 8.148], [-9.016, -2.326, 7.978], [-4.545, -6.522, 8.02], [-4.51, -2.314, 8.068], [-8.992, 2.146, 8.097], [-12.626, -4.413, 9.28], [-6.758, -4.956, 9.514], [-8.052, -0.214, 9.626], [-5.168, 0.099, 9.721], [-9.911, -4.396, 9.934], [-5.081, -2.783, 10.866], [-0.972, 0.387, 11.558], [-3.228, -4.703, 11.502], [-7.888, -3.631, 12.104], [-9.295, -1.339, 12.494], [-11.51, -3.031, 12.157], [-6.69, -0.488, 12.342], [-5.552, -5.852, 12.444], [-1.783, -2.472, 12.329], [-8.306, -6.278, 12.436], [-8.004, 2.012, 12.311], [-4.158, -1.321, 12.976], [-5.468, -3.408, 14.16], [-6.003, 2.574, 14.097], [-2.83, 0.811, 14.07], [-11.429, -0.577, 14.177], [-8.886, 4.012, 14.212], [-8.179, -2.121, 14.825], [-7.684, -5.193, 14.99], [-8.745, 0.884, 14.734], [-5.608, -0.405, 15.248], [-2.566, -2.19, 15.202], [-10.907, -3.539, 15.222], [-4.888, -6.474, 15.267], [-1.483, 0.206, 16.944], [-3.717, -4.328, 17.182], [-7.466, 3.01, 16.915], [-9.863, -1.12, 17.085], [-4.442, 1.769, 17.021], [-6.527, -2.972, 17.119], [-10.131, 1.769, 18.03], [-12.309, -2.909, 17.917], [-7.027, 0.068, 17.914], [-9.391, -4.234, 17.775], [-4.03, -1.267, 17.892], [-6.307, -5.854, 18.054], [-8.979, 4.043, 19.853], [-11.242, -0.642, 19.926], [-5.937, 2.453, 19.764], [-8.28, -2.118, 19.84], [-2.974, 0.832, 19.837], [-5.136, -3.418, 19.866], [-8.521, 0.93, 20.61], [-10.857, -3.711, 20.775], [-5.66, -0.564, 20.725], [-7.747, -5.067, 20.718], [-2.299, -2.23, 20.893], [-4.963, -6.414, 20.757]]}}], "notes_on_the_results": {"notes": ["in cells 1, 2 and 3 the two interfaces together are rich in the semiconductor's anions, as the search could choose among a face's endings and add atoms; a real contact with fewer to draw on could have another barrier", "at electron barriers under 0.14 eV the Fermi level is inside r²SCAN's own conduction band, whose electrons may hold the barrier up", "in all of its cells the two crystals have mixed, so the interface isn't abrupt: the barrier there is that of the mixed layer found, and not of the contact's own crystal and face, and the interface energy includes the heat of that reaction, as far as this thin cell and short search let it go", "the search could add or remove atoms at the chemical potentials given, as if from a reservoir, and the interface energy includes what that gained; had the two crystals been their only source, with pure elements left over or the alloy's proportions shifted, the same cells would give −0.46 J/m², or less if those elements reacted in turn", "along (001) this ordered alloy is a stack of pure planes, and the search tried only three of each face's four endings, so which parent compound's layer meets the contact, and a surplus of up to a plane, may come from that limit or from only a slight preference"]}, "run_times": ["structure search with the learned potential PET-MAD, 4 runs (90 to 159 atoms): 524 to 847 s each on 16 vCPUs (AMD EPYC, Intel Xeon).", "r²SCAN relaxation in our DFT code, 3 runs (90 to 148 atoms): 127 to 675 s each on 16 vCPUs (AMD EPYC, Intel Xeon).", "r²SCAN single point in our DFT code (90 atoms): 608 s on 16 vCPUs (AMD EPYC).", "r²SCAN single point in our DFT code, 2 runs (140 to 148 atoms): 227 to 367 s each on 60 vCPUs (AMD EPYC, Intel Xeon)."]}